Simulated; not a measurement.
{"formula": "Na2Ca2OsO6", "space_group": "C2/m", "property": "magnetic ground state among collinear orders", "method": {"name": "r²SCAN", "program": "dft", "known_error": "On insulators without a U in our tests, it told rightly whether a magnet has a net moment or is an antiferromagnet in 124 of 135, missed measured ordered moments by 0.4 μB on average, and gave an order to 9 of 22 that really have none. Its competing phases and elements may have used any of our builds. Put on one zero, their energies agreed within 0.13 meV per atom in nine of ten, but about one magnetic run in fifty ended in another state."}, "notes": ["The moments are spins alone, and a site's is that within a sphere whose radius is about 0.4 of its atom's shortest bond. That holds only a third to three quarters of a 4d or 5d ion's spin.", "A label such as O1 counts that element's sites, in the structure's order.", "The values with spin–orbit coupling rest on a further run, with no atom moved and the spins started along c. All the others leave it out.", "The magnetic orders were compared without spin–orbit coupling, which is strong on Os, and can change which is lowest."], "caution": "Some of these results are doubtful; see the notes after them.", "values": {"magnetic_order": "antiferromagnetic", "kind_of_order_is_decided_in_this_method": true, "net_moment_μB_per_formula_unit": 0.0, "site_moments_μB": {"Os": [0.9, -0.9], "O1": [0.13, -0.13], "O2": [0.06, -0.06]}, "with_spin_orbit": {"sizes_of_spin_moments_μB": {"Os": 0.85}}, "without_it_on_the_same_k_points": {"sizes_of_spin_moments_μB": {"Os": 0.9}}, "list_of_orders": [{"order": "the ground state's order (spins opposed in none of the Os–Os pairs at 5.62 Å and half at 5.80 Å)", "energy_meV_per_magnetic_atom": -3.0}, {"order": "spins opposed in half of the Os–Os pairs at 5.62 Å and all at 5.80 Å", "energy_meV_per_magnetic_atom": -1.8}, {"order": "parallel spins", "energy_meV_per_magnetic_atom": 0}, {"order": "spins opposed in half of the Os–Os pairs at 5.62 Å and half at 5.80 Å", "energy_meV_per_magnetic_atom": 1.1}, {"order": "spins opposed in all of the Os–Os pairs at 5.62 Å and half at 5.80 Å", "energy_meV_per_magnetic_atom": 7.7}]}, "structure": {"cell": {"a": 5.793, "b": 9.636, "c": 5.805, "beta": 107.91}, "sites": [["Na", "4g", 0, 0.1546, 0], ["Ca", "4h", 0, 0.3384, 0.5], ["Os", "2c", 0, 0, 0.5], ["O", "4i", 0.2193, 0, 0.2978], ["O", "8j", 0.1959, 0.144, 0.6959]], "relaxed_in": "r²SCAN", "starting_structure": "a calculated one from the Alexandria database"}, "ground_state": {"method": "r²SCAN", "program": "dft", "energy_above_hull_meV_per_atom": 60}, "notes_on_the_results": {"notes": ["By their coarse meshes of k-points, the list's energies can be several meV off.", "Spins are parallel out to 5.62 Å, and opposed in half of the Os–Os pairs at 5.80 Å and in all at 6.83 Å. The spins form alternating (001) layers, 5.5 Å apart.", "This is the lowest state found from seven collinear starts. The list's distances and energies, per Os, are from rougher runs with fewer k-points, on the structure relaxed from parallel spins. With the full k-points, and relaxed only where that promised a gain, this state lies 3.0 meV per Os below parallel spins. Relaxing this order promised next to no gain, so its structure is the one to which the parallel start relaxed. The list leaves out further states, from +10.6 up.", "Without a U, the gap in r²SCAN of a compound with moments on an open d shell can be several times too narrow."]}}